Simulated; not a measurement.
{"formula": "NdCu3Fe4O12", "space_group": "Im-3", "property": "electric field gradients and quadrupole couplings", "method": {"name": "r²SCAN+U (U = 3 eV on Cu and 2.5 eV on Fe)", "program": "our DFT code", "known_error": "In our tests on 74 crystals, none a known magnet or with a U, 83 quadrupole couplings lay typically 10% from the measured ones, but small ones can be far off, and in four salts with nearly degenerate d orbitals Fe's Mössbauer splittings were mostly 1.6 to 3 times too large."}, "notes": ["The gradients are for atoms at rest. Vzz is the tensor's principal value of largest size. A coupling is the size of eQVzz/h, for the isotope's tabulated quadrupole moment Q (Stone, IAEA, INDC(NDS)-0833, 2021).", "The gradients are those of the magnetic state, whose order, uneven filling of the orbitals or slight distortion can give a site a gradient or an asymmetry that the structure's symmetry forbids. Where it makes a site's atoms differ, the largest is given. An NQR line leaves out the hyperfine field of that order, which would split it.", "Any hyperfine field from the 4f moments of Nd is left out.", "The remaining notes are on the crystal's structure and ground state.", "The measured crystal that matches it was made under high pressure, and may be only metastable at normal pressure.", "Nd is calculated as trivalent, with its 4f electrons held in the core, so their moment and levels are left out. Its PAW file is pslibrary's, regenerated with an added f projector that was set by agreement with VASP.", "In our tests on oxides, the gap in r²SCAN with a U missed measured ones by 0.5 eV on average, and was about as often too wide as too narrow.", "r²SCAN+U can choose the wrong magnetic order, or give one to a crystal that really has none."], "caution": "Some of these results are doubtful; see the notes after them.", "values": {"sites": {"Nd": {"Vzz_1e21_V_per_m2": 0.0}, "Cu": {"Vzz_1e21_V_per_m2": -13.5, "asymmetry": 0.25, "Vzz_axis": "along ⟨100⟩", "isotope": "63Cu", "quadrupole_coupling_size_MHz": 71.6, "highest_NQR_line_MHz": 36.2}, "Fe": {"Vzz_1e21_V_per_m2": -0.49, "asymmetry": 0.0}, "O": {"Vzz_1e21_V_per_m2": -8.46, "asymmetry": 0.98, "isotope": "17O", "quadrupole_coupling_size_MHz": 5.24, "highest_NQR_line_MHz": 1.39}}}, "structure": {"cell": {"a": 7.404}, "sites": [["Nd", "2a", 0, 0, 0], ["Cu", "6b", 0, 0.5, 0.5], ["Fe", "8c", 0.25, 0.25, 0.25], ["O", "24g", 0, 0.1668, 0.3105]], "relaxed_in": "r²SCAN+U (U = 3 eV on Cu and 2.5 eV on Fe)", "starting_structure": "a measured one from the Crystallography Open Database"}, "ground_state": {"method": "r²SCAN+U", "program": "our DFT code", "energy_above_hull_meV_per_atom": 21, "magnetic_order_without_4f_moments": "antiferromagnetic"}, "notes_on_the_results": {"notes": ["By Löwdin's projections, Cu's d orbitals hold 9.22 electrons, and dxy + dx²−y² − (dxz + dyz)/2 − dz² is −0.69, with z along the axis of Vzz. These counts move charge from anions to cations, so they compare only between sites with like neighbours, and to about 0.03 electron. A positive imbalance makes Vzz more positive, but uneven p orbitals, which aren't counted, often outweigh it.", "Where the asymmetry is near 1, Vzz's sign and axis say little.", "The remaining notes are on the crystal's structure and ground state.", "The electrons with a U may settle in several states, and this is the lowest that a search found in this cell."]}, "run_times": {"this_property": ["Our DFT code, r²SCAN+U single point with electric field gradients (40 atoms, 5×5×5 k-mesh, spin-polarised): 19 s on 16 vCPUs (AMD EPYC).", "Our DFT code, r²SCAN+U single point (40 atoms, 5×5×5 k-mesh, spin-polarised): 28 s on 16 vCPUs (AMD EPYC).", "Together these used 13 vCPU-minutes."]}}